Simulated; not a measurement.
{"formula": "Tm5Si2Sb2", "space_group": "Cmce", "property": "vacancy", "of": {"defect": "Sb vacancy", "charge": 0}, "method": {"name": "r²SCAN supercell, relaxed in a fixed cell", "program": "our DFT code", "known_error": "In 25 pure metals the vacancy's energy was 0.3 eV from the measured one on average and up to 1.1 eV off; no alloy or metallic compound was checked, and of magnetic compounds only two oxides, whose O vacancies were 0.3 and 0.9 eV too high."}, "notes": ["It is in a supercell of 54 atoms that repeats every 10.9 Å.", "Its cell was run without spin, so no moment was looked for.", "The 4f electrons of Tm are held in the core, so their moments are left out, and their number can't change beside a vacancy.", "In the compound the chemical potential of Sb is at most its element's, and wherever it is lower, the vacancy costs less by as much.", "The values leave out spin–orbit coupling.", "The remaining notes are on the crystal's structure and ground state.", "Tm is calculated as trivalent, with its 4f electrons held in the core, so their moment and levels are left out. Its PAW file is pslibrary's, regenerated with an added f projector that was set by agreement with VASP.", "The ground state's values with spin–orbit coupling are our DFT code's without it, plus the changes that VASP finds in r²SCAN, since our DFT code can't add it with our PAW files that hold 4f electrons in the core."], "values": {"formation_energy_with_its_atom_put_in_its_element_eV": 3.92, "the_same_with_no_atom_moved_eV": 4.01, "element_as": "rhombohedral Sb (space group R-3m)", "change_of_net_moment_without_4f_moments_muB": null}, "structure": {"cell": {"a": 14.833, "b": 7.727, "c": 7.749}, "sites": [["Tm", "4a", 0, 0, 0], ["Tm", "16g", 0.1249, 0.1641, 0.336], ["Si", "8f", 0, 0.1349, 0.6338], ["Sb", "8d", 0.2051, 0, 0]], "relaxed_in": "r²SCAN", "starting_structure": "a measured one from the Crystallography Open Database"}, "ground_state": {"method": "r²SCAN", "program": "our DFT code", "energy_above_hull_meV_per_atom": 0, "magnetic_order_without_4f_moments": "none"}, "notes_on_the_results": {"notes": ["Relaxing moves the nearest atoms: 7 Tm by under 0.01 Å on average.", "A learned potential (PET-OMat) gave DFT its first guess, and found no other low minimum by pushing the atoms around this vacancy."]}, "run_times": {"this_property": ["The learned potential PET-OMat, relaxations of a supercell with a vacancy (53 atoms, 1 defect position): 21 s on 16 vCPUs (AMD EPYC).", "Our DFT code, r²SCAN relaxation in a fixed cell, 2 runs (12 k-points, 4 steps): 40 s (54 atoms) and 49 s (53 atoms) on 16 vCPUs (Intel Xeon).", "Our DFT code, r²SCAN single point, 3 runs: from 40 s (53 atoms, 12 k-points) to 3.6 min (53 atoms, 120 k-points) on 16 vCPUs (Intel Xeon), summing to 6.2 min.", "Our DFT code, r²SCAN single point (18 atoms, 36 k-points): 30 s on 4 vCPUs (Intel Xeon).", "Together these used 2.2 vCPU-hours.", "Its runs, timed or not, include those on the perfect crystal, but not any shared ones behind its element's energy."]}}